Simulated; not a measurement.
{"material": "amorphous SiO₂/largely crystalline HfO₂ with an oxide layer of 75% Be and 25% Tb", "family": "dipole layers between amorphous silica and largely crystalline hafnia", "design": {"dopant": "Be", "codopant": "Tb", "share": 25}, "added_cations_1e14_per_cm2": {"Be": 5.44, "Tb": 1.81}, "method": "Learned potentials made this structure. NEP89 quenched the two films, and PET-MAD relaxed them, and then, with every mass set to 25 u, melted the middle of the stack at 5000 K, held it at 3200 K for 4.5 ps, cooled it to 1400 K in 9 ps and then to 100 K, and relaxed it. r²SCAN in our DFT code at 500 eV (PAW, Γ point, dipole correction) then relaxed it for up to 12 steps, towards 0.12 eV/Å. Atoms tagged 0 stayed where the potentials put them, and those tagged 2 moved as one body. The undoped stacks' and crystalline oxides' values were calculated beforehand in our DFT code, with the same PAW files. A threshold shift is the vacuum step of a blank, which is the same stack with a layer of HfO₂, less this stack's. The learned potential is poor for open 4f shells, so it melted Y in place of Tb, and only the DFT relaxation tells the two apart. There Tb is trivalent, with its 4f electrons held in the core, so their levels are left out of the gap.", "check_against_measurements": "This method missed its check: for six elements, differences between mean shifts were 0.32 V off, where 0.25 was allowed and predicting no change gives 0.44. That supports a large change's direction, and not its size. The other quantities are unchecked. No measured shift was compared for Be. No measured shift was compared for Tb.", "limits": "There is no silicon channel, gate metal or fixed charge, and the layer was put at the interface by hand. The potentials have no explicit long-range electrostatics. PET-MAD's energies favour large dipoles more than r²SCAN's do, so it probably exaggerates differences between layers. The slab's free faces can set its gap. The melt's height is fixed by an assumed volume for each oxide, which the added thickness mostly repeats.", "note": "This is one small glass. Its step scatters from glass to glass by 0.6 to 1.2 V, depending on the layer, so only the mean of many is a prediction. A state's shares are as our DFT code divides it among the atoms, and another division would give other shares.", "caution": "Some of these results are doubtful; see the notes after them.", "zero_of_the_shifts": "The blank only adds HfO₂ to HfO₂, which should shift nothing, yet its vacuum step lies 0.26 ± 0.05 V from that of the stack with no layer, for an unknown cause. So the zero of these shifts is unsure by about that much, and those from the blank were mostly more negative than the measured ones. This layer's mean shift is negative from the blank and positive from the stack with no layer, so the calculation doesn't show which way it moves a threshold.", "threshold_shift_of_all_cells_V": {"mean": -0.131, "standard_error": 0.073, "cells": 128, "mean_from_the_stack_with_no_layer": 0.133}, "r2SCAN": {"vacuum_step_hafnia_less_silica_eV": -1.625, "slab_gap_eV": 3.625, "highest_filled_state_shares": {"O": 0.94, "Si": 0.02, "Hf": 0.01, "Be": 0.03, "Tb": 0.0}, "lowest_empty_state_shares": {"O": 0.37, "Si": 0.0, "Hf": 0.63, "Be": 0.0, "Tb": 0.0}, "threshold_shift_V": 0.828, "largest_force_left_eV_per_angstrom": 0.09, "dopants": {"Be": {"effective_coordination_number": 3.06, "oxygen_bond_angstrom": 1.591, "share_of_its_oxygens_on_Si": 0.71, "share_of_its_oxygens_on_Hf": 0.29}, "Tb": {"effective_coordination_number": 3.5, "oxygen_bond_angstrom": 2.203, "share_of_its_oxygens_on_Si": 0.62, "share_of_its_oxygens_on_Hf": 0.12}}, "Si_O_Si_bridges": 40, "oxygens_on_one_Si": 17, "O_O_bonds": 0}, "structure_from_the_learned_potentials": {"cell_angstrom": [10.5, 10.5, 28.0], "elements": "O Si O O Si O O O Si O O O Si Si O O Si O O Si Si Si O O O O O O O Si Si O O Si O Si Si O Si O O O O O O O Si O O Si O Si O Si O Si O O O Si O O O Si O O Si Si O O O O O O Hf O O Hf O Hf O Hf O O Hf O O O O O O Hf O O Hf Hf O O Hf O Hf O O O O O O Hf Hf Hf O Hf O Hf Hf O Hf O O O O Hf O O O Hf Hf O O Hf O O O Hf O O Hf O O O Hf O O O Be Tb O O O Be Be O O Be O Be O O Tb Be O", "tags": "11101001111001111000000001101101110011010000100011111010011010010000101122212222121121212211212111112211211111222112112211221221122212111222122111111111111111111", "positions_angstrom": [[0.948, 5.255, 12.594], [7.786, 2.273, 13.304], [5.971, 6.167, 9.096], [5.727, 4.44, 7.359], [4.461, 6.864, 11.847], [9.86, 3.636, 5.96], [4.069, 10.345, 7.698], [7.53, 7.81, 10.46], [1.948, 1.466, 11.01], [7.1, 4.04, 9.855], [5.987, 7.021, 12.431], [3.89, 1.062, 5.356], [5.192, 7.603, 6.144], [6.923, 9.854, 13.965], [0.853, 4.919, 9.928], [3.178, 5.811, 9.095], [1.625, 6.18, 9.31], [2.062, 2.992, 5.708], [9.553, 6.292, 6.118], [6.739, 4.906, 8.517], [4.602, 10.347, 6.153], [10.162, 10.208, 6.586], [0.714, 2.523, 7.896], [4.682, 3.587, 5.272], [3.867, 2.398, 7.614], [0.205, 6.082, 14.696], [4.459, 2.653, 12.703], [0.279, 1.008, 5.788], [8.922, 2.27, 9.281], [8.513, 8.636, 9.456], [3.622, 2.554, 5.995], [1.379, 7.393, 10.425], [5.329, 9.563, 14.048], [7.499, 7.55, 12.072], [6.201, 0.14, 6.321], [4.479, 6.776, 8.987], [1.54, 4.978, 14.24], [0.566, 1.188, 10.261], [4.22, 1.172, 8.64], [6.865, 0.907, 13.432], [7.399, 4.626, 5.384], [4.439, 8.884, 5.446], [8.222, 4.952, 7.831], [5.248, 6.187, 5.349], [5.601, 1.27, 9.442], [1.017, 6.368, 7.825], [5.783, 4.693, 5.767], [9.318, 7.638, 8.453], [2.652, 3.786, 13.739], [0.643, 4.22, 11.349], [3.248, 8.789, 15.294], [4.311, 10.066, 15.24], [3.211, 1.255, 9.976], [8.778, 4.847, 6.284], [7.573, 9.047, 12.761], [7.301, 9.563, 6.823], [8.658, 9.953, 6.045], [1.756, 3.037, 11.429], [4.068, 5.308, 11.841], [10.303, 7.266, 7.209], [2.194, 0.454, 12.204], [10.142, 0.188, 8.14], [4.367, 7.405, 7.514], [8.318, 3.178, 10.467], [7.586, 9.566, 8.426], [0.325, 8.695, 6.555], [10.347, 1.604, 8.907], [0.586, 2.57, 6.28], [9.564, 3.813, 11.309], [6.732, 8.081, 6.421], [9.643, 9.194, 10.461], [4.427, 7.636, 10.362], [8.742, 9.491, 20.714], [5.243, 6.768, 20.913], [1.744, 8.242, 22.299], [6.467, 8.345, 18.246], [3.485, 1.847, 22.723], [10.489, 0.406, 21.193], [5.236, 4.239, 20.716], [10.49, 5.655, 21.2], [6.994, 3.379, 14.135], [5.245, 8.242, 22.303], [9.013, 1.209, 16.895], [6.549, 0.51, 19.04], [6.991, 0.404, 21.2], [3.768, 8.122, 18.763], [6.988, 1.844, 22.728], [7.532, 2.35, 11.659], [10.493, 9.538, 22.666], [1.741, 6.768, 20.911], [4.472, 6.585, 16.547], [8.538, 7.417, 18.669], [1.739, 1.518, 20.907], [1.234, 1.615, 16.959], [8.737, 2.991, 22.304], [10.222, 5.22, 16.695], [5.152, 10.205, 16.643], [3.507, 5.72, 19.089], [4.912, 9.675, 18.604], [3.788, 0.827, 19.056], [1.737, 2.99, 22.3], [6.996, 9.538, 22.676], [0.892, 3.887, 15.4], [0.284, 0.12, 15.236], [3.492, 7.098, 22.723], [1.71, 5.782, 17.229], [8.951, 9.289, 17.862], [7.488, 0.046, 17.204], [3.531, 4.738, 16.682], [1.364, 2.481, 18.731], [10.489, 1.843, 22.724], [3.49, 5.655, 21.198], [8.742, 6.768, 20.912], [1.857, 7.15, 18.659], [0.215, 10.282, 17.332], [8.74, 1.521, 20.911], [10.188, 2.202, 15.583], [6.36, 2.094, 17.188], [3.495, 9.54, 22.674], [10.494, 7.096, 22.727], [8.749, 3.786, 16.139], [6.658, 3.668, 16.066], [5.248, 9.489, 20.718], [5.241, 1.517, 20.914], [7.076, 6.025, 19.156], [8.744, 8.242, 22.301], [6.99, 5.654, 21.201], [0.255, 0.759, 19.116], [0.134, 3.814, 18.153], [3.49, 0.404, 21.197], [6.98, 4.286, 22.677], [1.747, 9.489, 20.713], [5.493, 4.511, 17.672], [5.237, 2.992, 22.302], [3.302, 3.165, 18.152], [3.518, 0.877, 14.729], [5.267, 6.576, 18.455], [8.731, 4.241, 20.719], [6.994, 7.094, 22.728], [1.737, 4.239, 20.717], [5.092, 2.497, 18.79], [10.482, 4.286, 22.674], [3.486, 4.289, 22.674], [3.235, 7.656, 12.61], [1.888, 7.394, 11.975], [1.688, 9.742, 13.869], [1.319, 8.7, 17.589], [8.726, 6.487, 16.994], [2.776, 5.913, 14.927], [3.474, 7.222, 15.451], [0.168, 8.327, 11.09], [9.297, 2.077, 13.781], [8.741, 6.723, 12.657], [3.688, 4.02, 12.551], [4.575, 3.506, 15.458], [10.13, 6.757, 13.332], [10.421, 6.616, 19.095], [0.596, 8.048, 12.641], [5.345, 1.204, 11.556], [3.798, 2.606, 14.242], [7.602, 9.76, 15.388]]}, "structure_after_r2SCAN": {"cell_angstrom": [10.5, 10.5, 28.0], "elements": "O Si O O Si O O O Si O O O Si Si O O Si O O Si Si Si O O O O O O O Si Si O O Si O Si Si O Si O O O O O O O Si O O Si O Si O Si O Si O O O Si O O O Si O O Si Si O O O O O O Hf O O Hf O Hf O Hf O O Hf O O O O O O Hf O O Hf Hf O O Hf O Hf O O O O O O Hf Hf Hf O Hf O Hf Hf O Hf O O O O Hf O O O Hf Hf O O Hf O O O Hf O O Hf O O O Hf O O O Be Tb O O O Be Be O O Be O Be O O Tb Be O", "tags": "11101001111001111000000001101101110011010000100011111010011010010000101122212222121121212211212111112211211111222112112211221221122212111222122111111111111111111", "positions_angstrom": [[0.892, 5.335, 12.502], [7.773, 2.47, 13.234], [5.969, 6.168, 9.104], [5.727, 4.44, 7.359], [4.416, 6.999, 11.817], [9.86, 3.636, 5.96], [4.069, 10.345, 7.698], [7.495, 7.847, 10.441], [1.935, 1.521, 10.963], [7.062, 4.023, 9.836], [5.906, 7.229, 12.457], [3.89, 1.062, 5.356], [5.192, 7.603, 6.144], [6.844, 10.046, 13.898], [0.826, 4.923, 9.88], [3.18, 5.812, 9.113], [1.623, 6.178, 9.299], [2.062, 2.992, 5.708], [9.553, 6.292, 6.118], [6.739, 4.906, 8.517], [4.602, 10.347, 6.153], [10.162, 10.208, 6.586], [0.714, 2.523, 7.896], [4.682, 3.587, 5.272], [3.867, 2.398, 7.614], [0.142, 6.281, 14.597], [4.425, 2.782, 12.632], [0.279, 1.008, 5.788], [8.913, 2.27, 9.246], [8.501, 8.642, 9.435], [3.622, 2.554, 5.995], [1.35, 7.407, 10.39], [5.208, 9.902, 13.827], [7.406, 7.752, 12.06], [6.201, 0.14, 6.321], [4.479, 6.776, 8.987], [1.486, 5.149, 14.115], [0.527, 1.183, 10.28], [4.22, 1.172, 8.64], [6.875, 1.147, 13.601], [7.399, 4.626, 5.384], [4.439, 8.884, 5.446], [8.222, 4.952, 7.831], [5.248, 6.187, 5.349], [5.553, 1.23, 9.518], [1.017, 6.368, 7.825], [5.783, 4.693, 5.767], [9.318, 7.638, 8.453], [2.616, 3.949, 13.663], [0.58, 4.253, 11.307], [3.202, 9.019, 15.141], [4.216, 10.331, 15.082], [3.13, 1.315, 9.887], [8.778, 4.847, 6.284], [7.423, 9.323, 12.598], [7.301, 9.563, 6.823], [8.658, 9.953, 6.045], [1.678, 3.066, 11.417], [4.061, 5.441, 11.8], [10.303, 7.266, 7.209], [2.298, 0.524, 12.148], [10.142, 0.188, 8.14], [4.367, 7.405, 7.514], [8.279, 3.159, 10.426], [7.586, 9.566, 8.426], [0.325, 8.695, 6.555], [10.347, 1.604, 8.907], [0.586, 2.57, 6.28], [9.496, 3.87, 11.256], [6.732, 8.081, 6.421], [9.614, 9.226, 10.435], [4.411, 7.709, 10.311], [8.633, 9.813, 20.522], [5.134, 7.09, 20.722], [1.634, 8.564, 22.107], [6.35, 8.638, 18.094], [3.376, 2.169, 22.531], [10.38, 0.728, 21.001], [5.127, 4.561, 20.525], [10.38, 5.977, 21.008], [6.991, 3.667, 13.945], [5.136, 8.564, 22.112], [8.897, 1.396, 16.699], [6.414, 0.836, 18.846], [6.882, 0.726, 21.008], [3.635, 8.406, 18.561], [6.879, 2.166, 22.536], [7.508, 2.323, 11.61], [10.384, 9.86, 22.474], [1.632, 7.09, 20.719], [4.413, 6.832, 16.352], [8.435, 7.65, 18.464], [1.63, 1.84, 20.715], [1.184, 1.771, 16.781], [8.628, 3.313, 22.112], [10.141, 5.46, 16.558], [5.07, 10.466, 16.468], [3.422, 5.998, 18.901], [4.78, 9.948, 18.428], [3.662, 1.107, 18.874], [1.628, 3.312, 22.108], [6.887, 9.86, 22.484], [0.849, 4.106, 15.291], [0.177, 0.293, 15.095], [3.383, 7.42, 22.531], [1.643, 6.002, 17.055], [8.836, 9.522, 17.728], [7.369, 0.252, 17.042], [3.467, 4.966, 16.49], [1.331, 2.66, 18.527], [10.38, 2.165, 22.532], [3.381, 5.977, 21.006], [8.632, 7.09, 20.72], [1.757, 7.373, 18.458], [0.091, 10.484, 17.159], [8.63, 1.843, 20.719], [10.125, 2.449, 15.489], [6.298, 2.358, 16.953], [3.386, 9.862, 22.483], [10.385, 7.418, 22.536], [8.697, 4.015, 16.0], [6.604, 3.957, 15.872], [5.139, 9.811, 20.526], [5.132, 1.839, 20.722], [6.964, 6.303, 18.968], [8.634, 8.564, 22.109], [6.881, 5.976, 21.01], [0.155, 0.992, 18.931], [0.087, 3.964, 17.934], [3.381, 0.726, 21.005], [6.871, 4.608, 22.486], [1.638, 9.811, 20.522], [5.418, 4.757, 17.505], [5.128, 3.314, 22.111], [3.237, 3.411, 17.931], [3.412, 1.148, 14.657], [5.162, 6.86, 18.259], [8.622, 4.563, 20.528], [6.885, 7.416, 22.537], [1.628, 4.561, 20.525], [5.048, 2.767, 18.555], [10.373, 4.608, 22.482], [3.376, 4.611, 22.483], [3.177, 7.788, 12.546], [1.837, 7.45, 11.935], [1.566, 9.856, 13.773], [1.178, 8.883, 17.364], [8.616, 6.728, 16.797], [2.703, 6.136, 14.753], [3.424, 7.439, 15.252], [0.153, 8.356, 11.011], [9.303, 2.322, 13.674], [8.611, 6.973, 12.758], [3.696, 4.161, 12.507], [4.543, 3.741, 15.3], [10.019, 6.999, 13.329], [10.31, 6.791, 18.876], [0.539, 8.134, 12.567], [5.218, 1.154, 11.649], [3.729, 2.768, 14.156], [7.452, 9.732, 15.319]]}, "notes_on_the_results": {"known_limit": "Where our DFT code holds a lanthanide's 4f shell in the core, it uses pslibrary's PAW files with an added f projector. That projector was set by agreement with VASP, so a repeat in VASP isn't wholly independent. "}, "run_times": ["melt and quench of 2 cells with the learned potential PET-MAD, 64 runs (161 atoms): 2,638 to 6,477 s each on 4 vCPUs (AMD EPYC, Intel Xeon).", "r²SCAN relaxation in our DFT code, 128 runs (161 atoms): 132 to 972 s each on 16 vCPUs (AMD EPYC, Intel Xeon).", "HSE06 single point in our DFT code, 4 runs (161 atoms): 801 to 875 s each on 16 vCPUs (AMD EPYC, Intel Xeon)."]}